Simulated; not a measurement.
{"material": "amorphous SiO₂/largely crystalline HfO₂ with an oxide layer of 75% W and 25% Ce", "family": "dipole layers between amorphous silica and largely crystalline hafnia", "design": {"dopant": "W", "codopant": "Ce", "share": 25}, "added_cations_1e14_per_cm2": {"Ce": 1.81, "W": 5.44}, "method": "Learned potentials made this structure. NEP89 quenched the two films, and PET-MAD relaxed them, and then, with every mass set to 25 u, melted the middle of the stack at 5000 K, held it at 3200 K for 4.5 ps, cooled it to 1400 K in 9 ps and then to 100 K, and relaxed it. r²SCAN at 500 eV (PAW, Γ point, dipole correction) then relaxed it for up to 12 steps, towards 0.12 eV/Å. Atoms tagged 0 stayed where the potentials put them, and those tagged 2 moved as one body. The undoped stacks' and crystalline oxides' values were calculated beforehand in the DFT code, with the same PAW files. A threshold shift is the vacuum step of a blank, which is the same stack with a layer of HfO₂, less this stack's.", "check_against_measurements": "This method missed its check: for six elements, differences between mean shifts were 0.32 V off, where 0.25 was allowed and predicting no change gives 0.44. That supports a large change's direction, and not its size. The other quantities are unchecked. No measured shift was compared for Ce. No measured shift was compared for W.", "limits": "There is no silicon channel, gate metal or fixed charge, and the layer was put at the interface by hand. The potentials have no explicit long-range electrostatics. PET-MAD's energies favour large dipoles more than r²SCAN's do, so it probably exaggerates differences between layers. The slab's free faces can set its gap. The melt's height is fixed by an assumed volume for each oxide, which the added thickness mostly repeats.", "note": "This is one small glass. Its step scatters from glass to glass by 0.6 to 1.2 V, depending on the layer, so only the mean of many is a prediction. A state's shares are as the DFT code divides it among the atoms, and another division would give other shares.", "zero_of_the_shifts": "The blank only adds HfO₂ to HfO₂, which should shift nothing, yet its vacuum step lies 0.26 ± 0.05 V from that of the stack with no layer, for an unknown cause. So the zero of these shifts is unsure by about that much, and those from the blank were mostly more negative than the measured ones.", "threshold_shift_of_all_cells_V": {"mean": -0.38, "standard_error": 0.066, "cells": 123, "mean_from_the_stack_with_no_layer": -0.108}, "r2SCAN": {"vacuum_step_hafnia_less_silica_eV": -1.599, "slab_gap_eV": 1.819, "highest_filled_state_shares": {"O": 0.94, "Si": 0.0, "Hf": 0.05, "W": 0.0, "Ce": 0.01}, "lowest_empty_state_shares": {"O": 0.03, "Si": 0.0, "Hf": 0.0, "W": 0.0, "Ce": 0.97}, "threshold_shift_V": 0.106, "largest_force_left_eV_per_angstrom": 0.925, "dopants": {"Ce": {"effective_coordination_number": 4.19, "oxygen_bond_angstrom": 2.177, "share_of_its_oxygens_on_Si": 0.5, "share_of_its_oxygens_on_Hf": 0.4}, "W": {"effective_coordination_number": 4.35, "oxygen_bond_angstrom": 1.839, "share_of_its_oxygens_on_Si": 0.11, "share_of_its_oxygens_on_Hf": 0.63}}, "Si_O_Si_bridges": 44, "oxygens_on_one_Si": 8, "O_O_bonds": 0}, "HSE06_on_that_structure": {"vacuum_step_hafnia_less_silica_eV": -1.709, "slab_gap_eV": 3.274}, "structure_from_the_learned_potentials": {"cell_angstrom": [10.5, 10.5, 30.0], "elements": "O Si Si O O Si Si O O Si O O Si O O O O O Si O O O O O O O O O Si O O Si O O O Si Si O O O Si O O O Si O O Si O O Si Si Si O Si O O O O Si O O Si Si Si O Si Si O O O O Hf Hf O Hf Hf O O O Hf Hf O O O O O O O O O O Hf O O O Hf Hf Hf O O O O O O Hf O Hf O O O O O O O O O Hf Hf Hf O O O Hf O O O Hf O O Hf Hf Hf O O Hf O O Hf O O Hf O Hf W O O O O O O O O W O O O W W O Ce W Ce O O O O O O O O O O W", "tags": "100010111110100100110000101010101110111100001000010111000110101000100110121112112212122212122221121221112221121211222221211111121211212222111122111111111111111111111111111111", "positions_angstrom": [[0.19, 0.173, 9.795], [2.773, 7.508, 5.894], [5.548, 6.995, 6.698], [3.584, 1.217, 7.639], [2.794, 0.409, 9.936], [3.217, 6.475, 8.404], [9.699, 5.571, 10.397], [3.022, 7.697, 18.294], [4.889, 9.764, 9.342], [5.319, 9.285, 10.848], [8.26, 2.518, 9.003], [2.497, 7.604, 7.494], [4.079, 2.134, 13.73], [8.548, 8.969, 5.736], [0.393, 4.509, 6.473], [3.861, 2.358, 12.137], [6.854, 7.806, 7.21], [10.115, 5.268, 8.836], [4.104, 0.67, 9.059], [4.171, 8.939, 11.904], [9.142, 8.653, 8.306], [6.147, 5.694, 5.936], [2.276, 0.732, 5.507], [8.913, 0.657, 7.273], [1.597, 2.496, 10.717], [10.33, 0.14, 5.129], [2.839, 6.886, 13.872], [8.212, 4.478, 7.18], [1.434, 0.822, 10.703], [4.796, 1.503, 5.357], [9.064, 4.189, 10.959], [2.027, 4.667, 6.426], [2.899, 6.788, 9.961], [6.395, 8.062, 10.673], [5.141, 1.834, 9.528], [0.05, 9.358, 8.727], [5.276, 3.443, 9.357], [7.039, 0.094, 14.56], [8.081, 1.782, 11.481], [0.604, 5.979, 11.042], [6.69, 4.342, 6.637], [7.545, 0.778, 5.013], [4.416, 7.71, 5.742], [2.776, 3.269, 6.017], [7.667, 0.256, 11.102], [5.593, 3.934, 7.779], [2.401, 5.958, 5.458], [9.656, 5.201, 7.288], [9.346, 6.672, 6.677], [1.54, 0.321, 12.24], [8.824, 0.057, 5.741], [2.914, 3.326, 11.222], [7.801, 7.978, 11.471], [0.746, 8.15, 9.528], [1.202, 10.078, 5.834], [2.55, 5.073, 7.914], [4.798, 6.534, 8.058], [8.653, 6.773, 10.836], [3.866, 3.957, 10.031], [6.364, 1.635, 5.77], [6.519, 3.829, 10.354], [6.475, 1.238, 7.352], [7.978, 3.101, 10.498], [3.366, 1.736, 6.124], [7.773, 1.135, 8.335], [0.888, 9.844, 7.424], [1.503, 7.29, 10.662], [8.456, 7.984, 7.002], [6.737, 3.186, 5.525], [2.487, 4.56, 12.236], [7.579, 0.078, 9.496], [1.851, 8.677, 5.241], [2.998, 0.71, 19.605], [4.611, 2.102, 24.561], [5.751, 10.382, 17.044], [8.347, 2.865, 20.961], [4.43, 8.35, 20.842], [2.86, 0.954, 24.986], [7.425, 3.185, 15.746], [2.909, 9.818, 21.285], [2.858, 10.02, 23.458], [6.363, 10.018, 23.456], [4.642, 6.536, 20.004], [4.611, 3.355, 22.98], [3.776, 4.279, 19.126], [6.363, 8.646, 24.926], [9.861, 8.645, 24.938], [8.122, 8.607, 22.975], [7.338, 7.877, 13.092], [2.859, 6.207, 24.987], [7.749, 9.308, 18.884], [4.611, 0.631, 23.171], [9.858, 4.765, 23.462], [8.11, 5.883, 23.167], [6.362, 0.954, 24.984], [2.74, 5.493, 17.416], [9.635, 5.698, 19.623], [4.61, 7.353, 24.558], [8.224, 8.635, 20.78], [1.103, 8.607, 22.975], [8.113, 3.357, 22.978], [9.794, 9.789, 21.37], [5.677, 7.646, 17.623], [7.46, 1.214, 20.469], [1.11, 0.634, 23.169], [2.857, 4.766, 23.465], [4.609, 5.88, 23.172], [1.276, 3.304, 20.744], [7.821, 6.87, 19.796], [6.362, 3.395, 24.933], [4.623, 2.672, 16.665], [8.113, 0.634, 23.166], [7.836, 8.249, 15.856], [10.118, 7.476, 20.392], [1.11, 3.356, 22.982], [2.856, 8.646, 24.926], [6.36, 6.205, 24.985], [8.113, 2.101, 24.56], [6.36, 4.767, 23.462], [6.064, 1.532, 15.979], [4.612, 8.606, 22.975], [4.614, 9.648, 19.287], [2.836, 2.079, 21.155], [7.535, 7.531, 17.833], [4.842, 1.724, 19.628], [4.65, 5.168, 14.447], [2.435, 7.318, 20.7], [8.112, 7.353, 24.558], [3.075, 3.145, 14.509], [9.856, 3.393, 24.936], [4.18, 8.962, 17.146], [1.03, 8.794, 20.846], [1.107, 7.354, 24.559], [6.314, 9.251, 21.252], [9.857, 6.201, 24.987], [9.861, 10.015, 23.46], [9.86, 0.95, 24.987], [1.108, 5.882, 23.171], [6.369, 0.446, 19.049], [6.413, 4.031, 21.278], [1.434, 4.929, 15.096], [4.547, 3.407, 20.823], [2.86, 3.396, 24.937], [1.11, 2.1, 24.564], [2.743, 5.14, 13.986], [5.642, 2.681, 14.123], [3.024, 0.167, 17.594], [6.164, 10.471, 11.636], [1.594, 8.136, 12.01], [7.112, 1.998, 17.758], [2.905, 4.651, 21.375], [4.08, 0.635, 14.283], [2.355, 8.952, 15.912], [1.164, 9.671, 17.21], [7.28, 5.029, 13.387], [6.165, 4.458, 18.436], [1.264, 9.965, 19.204], [6.795, 8.844, 14.572], [2.981, 6.037, 19.227], [10.404, 8.457, 17.413], [2.733, 3.398, 17.13], [6.328, 4.477, 14.674], [2.689, 9.319, 13.348], [1.852, 2.379, 18.858], [9.725, 4.67, 21.31], [1.136, 5.182, 19.467], [8.555, 9.444, 11.535], [8.686, 3.697, 19.074], [6.842, 5.443, 16.145], [0.409, 0.53, 16.495], [8.675, 5.656, 17.706], [5.119, 8.534, 15.055], [10.188, 2.159, 20.936], [7.545, 4.03, 17.584]]}, "structure_after_r2SCAN": {"cell_angstrom": [10.5, 10.5, 30.0], "elements": "O Si Si O O Si Si O O Si O O Si O O O O O Si O O O O O O O O O Si O O Si O O O Si Si O O O Si O O O Si O O Si O O Si Si Si O Si O O O O Si O O Si Si Si O Si Si O O O O Hf Hf O Hf Hf O O O Hf Hf O O O O O O O O O O Hf O O O Hf Hf Hf O O O O O O Hf O Hf O O O O O O O O O Hf Hf Hf O O O Hf O O O Hf O O Hf Hf Hf O O Hf O O Hf O O Hf O Hf W O O O O O O O O W O O O W W O Ce W Ce O O O O O O O O O O W", "tags": "100010111110100100110000101010101110111100001000010111000110101000100110121112112212122212122221121221112221121211222221211111121211212222111122111111111111111111111111111111", "positions_angstrom": [[0.18, 0.144, 9.792], [2.773, 7.508, 5.894], [5.548, 6.995, 6.698], [3.584, 1.217, 7.639], [2.809, 0.326, 9.882], [3.217, 6.475, 8.404], [9.701, 5.516, 10.392], [3.592, 7.165, 18.331], [4.915, 9.699, 9.217], [5.321, 9.211, 10.729], [8.278, 2.504, 9.006], [2.497, 7.604, 7.494], [4.089, 1.996, 13.568], [8.548, 8.969, 5.736], [0.393, 4.509, 6.473], [3.827, 2.194, 11.99], [6.854, 7.806, 7.21], [10.115, 5.268, 8.836], [4.125, 0.615, 9.02], [4.089, 8.875, 11.684], [9.142, 8.653, 8.306], [6.147, 5.694, 5.936], [2.276, 0.732, 5.507], [8.913, 0.657, 7.273], [1.572, 2.412, 10.621], [10.33, 0.14, 5.129], [3.338, 6.726, 13.314], [8.212, 4.478, 7.18], [1.457, 0.745, 10.663], [4.796, 1.503, 5.357], [9.063, 4.141, 10.961], [2.027, 4.667, 6.426], [2.887, 6.759, 9.963], [6.409, 7.995, 10.636], [5.164, 1.773, 9.506], [0.05, 9.358, 8.727], [5.28, 3.386, 9.32], [7.234, -0.105, 14.063], [8.018, 1.751, 11.488], [0.611, 5.913, 11.029], [6.69, 4.342, 6.637], [7.545, 0.778, 5.013], [4.416, 7.71, 5.742], [2.776, 3.269, 6.017], [7.626, 0.219, 11.09], [5.593, 3.934, 7.779], [2.401, 5.958, 5.458], [9.656, 5.201, 7.288], [9.346, 6.672, 6.677], [1.599, 0.236, 12.192], [8.824, 0.057, 5.741], [2.903, 3.21, 11.105], [7.824, 7.93, 11.422], [0.745, 8.14, 9.532], [1.202, 10.078, 5.834], [2.55, 5.073, 7.914], [4.798, 6.534, 8.058], [8.675, 6.739, 10.774], [3.849, 3.87, 9.944], [6.364, 1.635, 5.77], [6.506, 3.788, 10.32], [6.475, 1.238, 7.352], [7.96, 3.069, 10.498], [3.366, 1.736, 6.124], [7.773, 1.135, 8.335], [0.888, 9.844, 7.424], [1.479, 7.239, 10.645], [8.456, 7.984, 7.002], [6.737, 3.186, 5.525], [2.506, 4.41, 12.131], [7.587, 0.07, 9.482], [1.851, 8.677, 5.241], [3.455, -0.078, 19.141], [5.018, 1.229, 24.092], [6.2, 9.768, 16.336], [8.735, 2.051, 20.496], [4.935, 7.647, 20.31], [3.267, 0.081, 24.517], [7.561, 2.906, 15.258], [3.342, 8.941, 20.771], [3.265, 9.146, 22.989], [6.77, 9.145, 22.988], [5.123, 5.728, 19.738], [5.017, 2.482, 22.511], [4.229, 3.548, 18.691], [6.77, 7.772, 24.458], [10.268, 7.771, 24.469], [8.528, 7.734, 22.506], [7.478, 7.749, 13.053], [3.265, 5.333, 24.518], [8.148, 8.596, 18.421], [5.018, -0.243, 22.702], [10.265, 3.891, 22.994], [8.517, 5.01, 22.698], [6.768, 0.08, 24.516], [3.122, 5.079, 17.187], [10.09, 4.891, 19.165], [5.017, 6.48, 24.089], [8.642, 7.813, 20.261], [1.509, 7.734, 22.506], [8.52, 2.484, 22.509], [10.207, 8.956, 20.889], [6.148, 7.03, 17.207], [7.83, 0.417, 19.97], [1.516, -0.239, 22.7], [3.264, 3.893, 22.996], [5.016, 5.007, 22.703], [1.632, 2.45, 20.299], [8.32, 6.112, 19.151], [6.769, 2.522, 24.464], [4.767, 2.021, 16.45], [8.519, -0.24, 22.697], [8.305, 8.142, 15.649], [10.489, 6.567, 20.168], [1.516, 2.482, 22.513], [3.263, 7.773, 24.457], [6.767, 5.332, 24.516], [8.519, 1.227, 24.091], [6.767, 3.894, 22.993], [6.213, 1.174, 15.458], [5.018, 7.732, 22.506], [5.212, 9.051, 18.811], [3.246, 1.238, 20.701], [8.022, 6.799, 17.225], [5.268, 1.006, 19.106], [4.732, 4.965, 14.689], [2.667, 6.305, 20.406], [8.519, 6.48, 24.089], [3.092, 3.0, 14.39], [10.263, 2.519, 24.467], [4.595, 8.222, 16.771], [1.414, 7.942, 20.407], [1.514, 6.48, 24.09], [6.747, 8.349, 20.84], [10.264, 5.328, 24.518], [10.268, 9.142, 22.991], [10.267, 0.076, 24.518], [1.515, 5.008, 22.702], [6.864, -0.193, 18.42], [6.806, 3.205, 20.803], [1.595, 5.258, 14.795], [4.945, 2.575, 20.369], [3.267, 2.522, 24.468], [1.516, 1.227, 24.095], [2.967, 5.096, 13.795], [5.64, 2.572, 13.886], [3.34, -0.693, 17.173], [6.104, 10.409, 11.54], [1.51, 8.04, 12.033], [7.469, 1.453, 17.178], [3.291, 3.817, 20.886], [4.21, 0.488, 14.118], [2.715, 7.906, 15.719], [1.509, 8.645, 16.948], [6.936, 4.88, 12.823], [6.593, 4.138, 17.708], [1.619, 9.221, 18.839], [6.999, 8.694, 14.56], [3.437, 5.299, 19.022], [10.833, 7.35, 17.348], [2.967, 2.937, 16.877], [6.444, 4.373, 14.372], [2.75, 9.16, 13.249], [2.252, 1.569, 18.428], [10.151, 3.808, 20.833], [1.525, 4.201, 18.956], [8.534, 9.414, 11.494], [8.939, 2.982, 18.661], [7.415, 5.395, 15.516], [0.647, -0.697, 16.004], [9.289, 4.809, 17.12], [5.298, 8.108, 14.715], [10.553, 1.304, 20.43], [8.005, 3.439, 17.08]]}, "run_times": ["melt and quench of 2 cells with the learned potential PET-MAD, 64 runs (174 atoms): 2,205 to 5,605 s each on 4 vCPUs (AMD EPYC, Intel Xeon).", "r²SCAN relaxation, 128 runs (174 atoms): 479 to 16,549 s each on 16 vCPUs (AMD EPYC, Intel Xeon).", "HSE06 single point, 4 runs (174 atoms): 662 to 1,140 s each on 16 vCPUs (AMD EPYC, Intel Xeon)."]}